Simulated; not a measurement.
{"formula": "CdC2H3PO3·H2O", "space_group": "Pmn2_1", "property": "band gap", "method": {"name": "HSE06, without phonons or spin–orbit coupling, but for the values that name the coupling", "program": "dft"}, "notes": ["Coordinates of k are in the reciprocal axes of the conventional cell."], "caution": "The crystal's structure or ground state is in some doubt; see the notes after the results.", "values": {"band_gap_eV": 5.47, "gap_type": "indirect, but nearly direct", "valence_top_at": "zone-boundary point k = (0, 0.5, 0)", "conduction_bottom_at": "Γ", "least_direct_gap_eV": 5.49, "least_direct_gap_at": "Γ", "band_gap_with_spin_orbit_eV": 5.47}, "structure": {"cell": {"a": 5.8, "b": 8.842, "c": 5.05}, "sites": [["Cd", "2a", 0, 0.039, 0], ["H", "2a", 0, 0.407, 0.2966], ["H", "2a", 0, 0.5965, 0.1406], ["H", "2a", 0, 0.5283, 0.7352], ["H", "4b", 0.1333, 0.2013, 0.5482], ["C", "2a", 0, 0.5289, 0.3195], ["C", "2a", 0, 0.5958, 0.5556], ["P", "2a", 0, 0.7972, 0.5768], ["O", "2a", 0, 0.2094, 0.6662], ["O", "2a", 0, 0.8567, 0.2966], ["O", "4b", 0.2129, 0.8517, 0.7371]], "relaxed_in": "r²SCAN+rVV10", "starting_structure": "a measured one from the Crystallography Open Database"}, "ground_state": {"method": "r²SCAN+rVV10", "program": "dft", "energy_above_hull_meV_per_atom": 140, "band_gap_eV": 4.52, "magnetic_order": "none"}, "notes_on_the_results": {"notes": ["Spin–orbit coupling doesn't change the gap in r²SCAN on this structure, and so is taken not to change HSE06's.", "The remaining notes are on the crystal's structure and ground state.", "The crystal's relaxation moved far from the starting structure.", "Its volume ends 10% smaller and its cell's b ends 10% shorter than in the measured structure from which it began. The calculation leaves out thermal and zero-point expansion."], "on_the_method": {"known_error": "In our tests on crystals other than halides to which it gave 4 to 6 eV, HSE06 missed 14 measured band gaps by 0.4 eV on average, nearly always too narrow, and 28 edges of absorption by as much, either way."}}, "run_times": {"this_property": ["HSE06 single point with band energies (26 atoms, 24 k-points, bands at 5 k-points): 24 s on 16 vCPUs (AMD EPYC).", "r²SCAN single point (26 atoms, 36 k-points): 15 s on 4 vCPUs (AMD EPYC).", "r²SCAN single point (26 atoms, 150 k-points): 11 s on 16 vCPUs (AMD EPYC).", "r²SCAN single point with band energies (26 atoms, 36 k-points, bands at 49 k-points): 10 s on 16 vCPUs (AMD EPYC).", "r²SCAN single point with band energies (26 atoms, 36 k-points, bands at 8 k-points): 15 s on 4 vCPUs (AMD EPYC).", "r²SCAN+SOC single point with band energies (26 atoms, 36 k-points, with a search for the band edges over many further k-points): 66 s on 16 vCPUs (AMD EPYC).", "Together these used 32 vCPU-minutes.", "Of these, the runs added for a study of the band edges with spin–orbit coupling (methods run: r²SCAN, r²SCAN+SOC) used 25 vCPU-minutes.", "A calculation may also rest on runs that weren't added for it."]}}